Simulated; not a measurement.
{"series": "Nb on Si's site in different crystals, at a charge of −1, as a scatterer of heat", "what_changes": "the host, in order of its own conductivity", "about": "These values are gathered from the members' own records, and the series may have further members that aren't given here. A pair of members is compared in the methods that have both. The methods disagree on it if two put it in opposite orders, each by more than any stated margin, and it's otherwise too close to tell if one is within that margin. Signs are counted likewise. A percentage is null where the mean size is within the margin. Agreement between methods doesn't show that they're right.", "quantities": [{"quantity": "the thermal resistivity that 1e20 defects per cm³ add at 300 K, in m K/kW", "methods_and_checks": ["Each value is from VASP's force constants in that method, our T-matrix for one defect, and phono3py's Boltzmann equation, with our own sum over the three lowest branches. HSE06 and PBEsol take part of their force constants from r²SCAN, so the three aren't independent. Scattering by free carriers is left out, and for dopants that give them the measured added resistivity is typically four times r²SCAN's. For other impurities r²SCAN's is typically off by a factor of 1.6, either way. Both missed our pass mark of 1.5. Defects nearly always lower the conductivity, so the tally of signs says little here."], "members": [{"member": "ordered SiGe", "r²SCAN": 14.8, "HSE06": 14.5, "PBEsol": 16.7}, {"member": "Si", "r²SCAN": 9.19, "HSE06": 9.13, "PBEsol": 11.2}, {"member": "4H-SiC", "note": "It's rough in every method, for a reason that its own record gives. It's at 2a (0, 0, 0).", "r²SCAN": 4.2, "HSE06": 4.12, "PBEsol": 4.58}], "agreement": {"all methods": {"on_each_member's_sign": {"agree": 3, "disagree": 0}, "on_each_pair's_order": {"agree": 3, "disagree": 0}}, "HSE06 against r²SCAN": {"on_each_member's_sign": {"agree": 3, "disagree": 0}, "on_each_pair's_order": {"agree": 3, "disagree": 0}, "mean_difference": -0.147, "mean_absolute_difference_as_percent_of_the_mean_size": 1.6, "mean_absolute_difference_in_changes_between_members_as_percent_of_their_mean_size": 2.3}, "PBEsol against r²SCAN": {"on_each_member's_sign": {"agree": 3, "disagree": 0}, "on_each_pair's_order": {"agree": 3, "disagree": 0}, "mean_difference": 1.43, "mean_absolute_difference_as_percent_of_the_mean_size": 15.2, "mean_absolute_difference_in_changes_between_members_as_percent_of_their_mean_size": 15.4}}}, {"quantity": "the fall in the conductivity, as a mean over directions, at 300 K with 1e20 defects per cm³, in per cent", "methods_and_checks": ["Each value is from VASP's force constants in that method, our T-matrix for one defect, and phono3py's Boltzmann equation, with our own sum over the three lowest branches. HSE06 and PBEsol take part of their force constants from r²SCAN, so the three aren't independent. Scattering by free carriers is left out, and for dopants that give them the measured added resistivity is typically four times r²SCAN's. For other impurities r²SCAN's is typically off by a factor of 1.6, either way. Both missed our pass mark of 1.5. Defects nearly always lower the conductivity, so the tally of signs says little here."], "members": [{"member": "ordered SiGe", "r²SCAN": 65.5, "HSE06": 65.9, "PBEsol": 64.2}, {"member": "Si", "r²SCAN": 59.3, "HSE06": 60.5, "PBEsol": 58.7}, {"member": "4H-SiC", "note": "It's rough in every method, for a reason that its own record gives. It's at 2a (0, 0, 0).", "r²SCAN": 63.4, "HSE06": 65.1, "PBEsol": 65.5}], "agreement": {"margin": 1.0, "all methods": {"on_each_member's_sign": {"agree": 3, "disagree": 0}, "on_each_pair's_order": {"agree": 2, "disagree": 1}}, "HSE06 against r²SCAN": {"on_each_member's_sign": {"agree": 3, "disagree": 0}, "on_each_pair's_order": {"agree": 2, "disagree": 0, "too_close_to_tell": 1}, "mean_difference": 1.1, "mean_absolute_difference_as_percent_of_the_mean_size": 1.8, "mean_absolute_difference_in_changes_between_members_as_percent_of_their_mean_size": 21.0}, "PBEsol against r²SCAN": {"on_each_member's_sign": {"agree": 3, "disagree": 0}, "on_each_pair's_order": {"agree": 2, "disagree": 1}, "mean_difference": 0.0667, "mean_absolute_difference_as_percent_of_the_mean_size": 2.1, "mean_absolute_difference_in_changes_between_members_as_percent_of_their_mean_size": 54.8}}}, {"quantity": "the guest's mean stiffness against being moved alone, as a change in per cent from that of the atom that it replaces", "methods_and_checks": ["Each value is from VASP's force constants in that method, our T-matrix for one defect, and phono3py's Boltzmann equation, with our own sum over the three lowest branches. HSE06 and PBEsol take part of their force constants from r²SCAN, so the three aren't independent. Scattering by free carriers is left out, and for dopants that give them the measured added resistivity is typically four times r²SCAN's. For other impurities r²SCAN's is typically off by a factor of 1.6, either way. Both missed our pass mark of 1.5."], "members": [{"member": "ordered SiGe", "r²SCAN": 8.0, "HSE06": 4.0, "PBEsol": 10.0}, {"member": "Si", "r²SCAN": -1.0, "HSE06": -3.0, "PBEsol": 0.0}, {"member": "4H-SiC", "note": "It's rough in every method, for a reason that its own record gives. It's at 2a (0, 0, 0).", "r²SCAN": -17.0, "HSE06": -17.0, "PBEsol": -12.0}], "agreement": {"margin": 2.0, "all methods": {"on_each_member's_sign": {"agree": 2, "disagree": 0, "too_close_to_tell": 1}, "on_each_pair's_order": {"agree": 3, "disagree": 0}}, "HSE06 against r²SCAN": {"on_each_member's_sign": {"agree": 2, "disagree": 0, "too_close_to_tell": 1}, "on_each_pair's_order": {"agree": 3, "disagree": 0}, "mean_difference": -2.0, "mean_absolute_difference_as_percent_of_the_mean_size": 23.1, "mean_absolute_difference_in_changes_between_members_as_percent_of_their_mean_size": 16.0}, "PBEsol against r²SCAN": {"on_each_member's_sign": {"agree": 2, "disagree": 0, "too_close_to_tell": 1}, "on_each_pair's_order": {"agree": 3, "disagree": 0}, "mean_difference": 2.67, "mean_absolute_difference_as_percent_of_the_mean_size": 30.8, "mean_absolute_difference_in_changes_between_members_as_percent_of_their_mean_size": 16.0}}}]}